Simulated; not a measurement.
{"formula": "MnSnSb", "space_group": "Fmmm", "property": "surface energy and work function", "of": {"face": "(1 1 1)", "termination": "Sb, with Mn at 0.40 Å beneath it as cut"}, "method": {"name": "r²SCAN on a slab", "program": "dft", "known_error": "In our r²SCAN tests on four faces of Fe and Ni, work functions were 0.25 to 1.0 eV too low, and Fe's mean surface energy matched measurement; other magnets' are untested."}, "notes": ["The slab was started in the crystal's magnetic order, and no other was tried at the face.", "The surface stress is rough: in our test on one face of a metal, it went from 0.8 to 1.9 N/m with the mesh and the thickness.", "The moments are sizes, for each element's outermost atoms, however deep those lie. Each is within a sphere whose radius is about 0.4 of its atom's shortest bond, so a change in that bond at the face changes the value by that alone.", "The cut breaks 6.8 Mn–Sb (2.86 Å), 6.8 Mn–Sn (2.94 Å), 3.4 Mn–Mn (2.91 Å), 3.4 Sb–Sb (3.10 Å) and 3.4 Sn–Sn (3.30 Å) bonds per nm², besides 20.3 Sn–Sb (3.44 to 3.63 Å) contacts, for the two new faces together.", "The slab is bare and stoichiometric. A learned potential (PET-OMat) chose its cut and starting positions, from which r²SCAN relaxed it. A reconstruction may have been missed, and no other thickness was tried.", "The values leave out spin–orbit coupling.", "The remaining notes are on the crystal's structure and ground state.", "r²SCAN puts grey tin, the reference for Sn, about 0.1 eV per atom too far below white tin, the metal (against the real difference in Mehl et al., arXiv:2010.07168). So a metal's formation energy can be about 0.1 eV too high for each Sn atom, as our fit to measured intermetallics also finds, with a wide scatter. That changes its energy above the hull only where elemental Sn is a competing phase.", "r²SCAN can give a metal moments that are too large, or that the real one lacks, and can choose the wrong order.", "r²SCAN's large moments on Mn made several metals' volumes over 5% too large in our tests."], "caution": "Some of these results are doubtful; see the notes after them.", "structure": {"cell": {"a": 5.825, "b": 9.179, "c": 9.712}, "sites": [["Mn", "8f", 0.25, 0.25, 0.25], ["Sn", "8h", 0, 0.1649, 0], ["Sb", "8i", 0, 0, 0.3403]], "relaxed_in": "r²SCAN", "starting_structure": "a calculated one, made by putting other elements into a structure from the Materials Project or the Crystallography Open Database and relaxing it with the learned potential PET-OMat", "slab": {"atoms": 18, "thickness_A": 13.2, "surface_cell": {"a": 5.44, "b": 5.66, "gamma": 106.0}}}, "values": {"surface_energy_J_per_m2": 0.53, "work_function_eV": 4.5, "tensile_surface_stress_averaged_over_directions_N_per_m": 1.4, "outer_atoms_move_out_from_slab_middle_A": {"Sb": 0.29}, "moment_within_spheres_of_topmost_atoms_μB": {"Mn": 4.14}, "their_moment_within_spheres_in_the_crystal_μB": {"Mn": 3.76}}, "ground_state": {"method": "r²SCAN", "program": "dft", "energy_above_hull_meV_per_atom": 175, "magnetic_order": "antiferromagnetic"}, "notes_on_the_results": {"notes": ["Relaxing moves Mn atoms by up to 1.1 Å, so the values are of a face that has rearranged, and may no longer end as it was cut.", "Another cut of this face gives 0.54 J/m².", "The remaining notes are on the crystal's structure and ground state.", "Against the structure on which the magnetic orders were first compared, the lowest one's relaxation strains the crystal by up to 3.6%."]}, "run_times": {"this_property": ["The learned potential PET-OMat, first guess at the structure, which DFT may not use (6 atoms): 10 s on 4 vCPUs (AMD EPYC).", "The learned potential PET-OMat, screening and relaxations of candidate slabs, 3 runs (at most 96 atoms): from 33 s (1 face) to 1.9 min (13 faces) on 16 vCPUs (AMD EPYC), summing to 3.0 min.", "r²SCAN relaxation in a fixed cell, 5 runs (spin-polarised, cell with vacuum): from 63 s (18 atoms, 49 k-points, 6 steps) to 11 min (36 atoms, 28 k-points, 8 steps) on 16 vCPUs, summing to 23 min.", "r²SCAN single point, 2 runs (spin-polarised): 2.7 min (6 atoms, 1,500 k-points) and 3.7 min (18 atoms, 100 k-points, cell with vacuum) on 4 vCPUs (AMD EPYC).", "r²SCAN single point, 7 runs (spin-polarised): from 76 s (6 atoms, 1,400 k-points) to 5.6 min (36 atoms, 60 k-points, cell with vacuum) on 16 vCPUs (Intel Xeon), summing to 19 min.", "Together these used 13 vCPU-hours.", "These runs were for 5 cuts of its faces together."]}}